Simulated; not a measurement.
{"formula": "CuZrTe2", "space_group": "P2_1/m", "property": "magnetic ground state among collinear orders", "method": {"name": "r²SCAN+rVV10", "program": "dft", "known_error": "On metals with no moment on V to Ni or in an f shell in our tests, it told rightly whether a magnet has a net moment or is an antiferromagnet in 4 of 7, gave moments to 7 of 18 that have no magnetic order, and made weak magnets' moments several times too large. Its competing phases and elements may have used any of our builds. Put on one zero, their energies agreed within 0.13 meV per atom in nine of ten, but about one magnetic run in fifty ended in another state."}, "notes": ["The moments are spins alone, and a site's is that within a sphere whose radius is about 0.4 of its atom's shortest bond.", "The values with spin–orbit coupling rest on a further run, with no atom moved and the spins started along c. All the others leave it out."], "caution": "Some of these results are doubtful; see the notes after them.", "values": {"magnetic_order": "antiferromagnetic", "kind_of_order_is_decided_in_this_method": true, "net_moment_μB_per_formula_unit": 0.0, "site_moments_μB": {"Zr": [0.25, -0.25]}, "with_spin_orbit": {"sizes_of_spin_moments_μB": {"Zr": 0.24}}, "without_it_on_the_same_k_points": {"sizes_of_spin_moments_μB": {"Zr": 0.24}}, "list_of_orders": [{"order": "the ground state's order (spins opposed in half of the Zr–Zr pairs at 3.50 Å, half at 4.64 Å, none at 7.06 Å and none at 7.41 Å)", "energy_meV_per_magnetic_atom": -1.9}, {"order": "spins opposed in half of the Zr–Zr pairs at 3.50 Å, half at 4.64 Å, none at 7.06 Å and all at 7.41 Å", "energy_meV_per_magnetic_atom": -1.9}, {"order": "spins opposed in none of the Zr–Zr pairs at 3.50 Å, all at 4.64 Å, all at 7.06 Å and none at 7.41 Å", "energy_meV_per_magnetic_atom": -1.6}, {"order": "parallel spins", "energy_meV_per_magnetic_atom": 0}]}, "structure": {"cell": {"a": 7.066, "b": 4, "c": 7.407, "beta": 109.02}, "sites": [["Cu", "2e", 0.1022, 0.25, 0.0936], ["Zr", "2e", 0.2989, 0.25, 0.5064], ["Te", "2e", 0.002, 0.25, 0.7253], ["Te", "2e", 0.4931, 0.25, 0.2192]], "relaxed_in": "r²SCAN+rVV10", "starting_structure": "a calculated one from the Alexandria database"}, "ground_state": {"method": "r²SCAN+rVV10", "program": "dft", "energy_above_hull_meV_per_atom": 93}, "notes_on_the_results": {"notes": ["By their coarse meshes of k-points, the list's energies can be several meV off.", "Spins are opposed in half of the Zr–Zr pairs at 3.50 Å and in all at 4.00 Å. The spins form (010) layers 2.0 Å apart, two up and two down. DFT often gives a metal weak moments that the real one lacks, so this one's may not be real.", "This is the lowest state found from 13 collinear starts. The list's distances and energies, per Zr, are from rougher runs with fewer k-points, on the structure relaxed from parallel spins. With the two compared states relaxed and with the full k-points, this state lies 9.7 meV per Zr below parallel spins. The list leaves out further states, from +0.1 up.", "In its magnetic order, a distortion strains the crystal by up to 0.4% and shifts atoms by up to 0.06 Å, which is averaged out in the structure that is given. Before that averaging, Zr has 6 Te at 2.88 to 3.04 Å."]}}